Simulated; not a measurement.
{"material": "HfO2 with Gd on 6.25% of the cation sites and compensating vacancies on 1.56% of the O sites, as a (001) film at 0% biaxial strain", "wanted": "its permittivity, stiffness and piezoelectric constants", "series": ["Fluorite oxides with 2 Gd on cation sites and 1 anion vacancy, in a cell of 32 formula units, as a (001) film at 0% strain: the host changes", "HfO2 with 2 X on cation sites and 1 anion vacancy, in a cell of 32 formula units, as a (001) film at 0% strain: the element X changes", "HfO2 with 2n Gd on cation sites and n anion vacancies, in a cell of 32 formula units, as a (001) film at 0% strain: the number n changes", "HfO2 with 2 Gd on cation sites and 1 anion vacancy, in a cell of 32 formula units, as a (001) film: the strain changes"], "method": "Plane-wave PAW DFT in our DFT code, at 0 K, in a neutral periodic cell of 32 formula units, Hf30Gd2O63, with a smooth cutoff centred at 570 eV (510 in HSE06). Structures were searched with the learned potential PET-MAD, and relaxed on the forces of r²SCAN+rVV10. The cations are in one fixed quasi-random arrangement. Vacancies and guest anions are on the lowest sites that a search of each stress-free phase found. The search for the tetragonal phase leans against forms in which Hf and Zr lose their eighth bond, so such a form can lie lower. The film is a bulk cell with no surfaces, whose plane is held at this strain from the same composition's stress-free polar phase (positive is tensile). It can stretch and shear out of that plane. The other phases are clamped to that plane, each in the lowest of the orientations that fit it best. One that wasn't found may last in an orientation that fits less well. The 4f shell of Gd is held in the core. Values in r²SCAN, PBEsol and LDA are each relaxed again in that functional, on its own lattice. Gaps are between the last filled and the first empty level on four k-points that include Γ, after a search for lower electronic states, and HSE06's are on the r²SCAN+rVV10 structures. Optical permittivities and Born charges are by perturbation theory, on k-points that our DFT code refines. The ions' harmonic response, the stiffness and the Berry phases are by finite differences on the k-point (¼, ¼, ¼).", "definitions": "Permittivities are relative and at fixed strain, stiffnesses are at fixed field, and piezoelectric constants are the proper ones. All are those of one domain, with no part from moving walls, hopping defects or a change of phase. Axes 1, 2 and 3 are x, y and z, which lie along or near each cell's a, b and c. In the polar phase a is the long axis, and c points along the polarisation as counted from the fluorite structure. The tetragonal phase has a cell like the fluorite's, and its fourfold axis is that of its largest shift, which is usually a. d33f is along the normal of the film, with the plane across it clamped. A mean is a third of the trace. Stiffnesses are the slopes of the stress in the strained state, and C13 is that of σ3. The effective polar frequency is that at which one vibration with all the Born charges' strength would give the ions' part of the permittivity. The shifts are means along axis 3, for a field or a strain along it, and linearity is tested only there. Coordinations are Hoppe's effective ones.", "known_errors": ["Mean errors of r²SCAN+rVV10 against measurements at room temperature, with marks that were set beforehand: monoclinic and polar fluorites' static permittivity, 17% on 4 values (mark 25%); bulk yttria-stabilised zirconia's static permittivity, 21% on 4 values (mark 20%) and 44% on 1 change with doping, which misses; doped tetragonal and cubic films' static permittivity, 41% on 6 values (mark 25%), which misses; yttria-stabilised zirconia's optical permittivity, 9% on 1 value (mark 10%).", "For HfO2 and its alloys alone, the sizes were off by these amounts: static permittivity −31 to +145% (8 values).", "For ZrO2 and its alloys alone, the sizes were off by these amounts: static permittivity −11 to +27% (6 values); optical permittivity +9% (1 value).", "Laboratories differ by up to about half on these permittivities. Stiffnesses, piezoelectric constants, strained films and uncompensated vacancies weren't checked against measurements.", "Against denser k-meshes, in one or two doped cells, the semilocal permittivities, stiffnesses and e33 moved by 0.2% at most, and the shears' e by under 2%, but the one k-point splits tetragonal HfO2's two equal principal values by up to 6%.", "In 16 polar cells VASP, along our DFT code's patterns of shifts, differed on average by 2.9% in the ions' part of ε33, 3.7% in e33 and 0.6% in C33.", "In 3 doped hafnias, the standard deviation between two or three quasi-random arrangements was 0 to 2% in the monoclinic phase's mean static permittivity, 1 to 5% in the polar one's, 18 to 39% in the tetragonal one's and 7 to 43% in e33.", "In 5 doped zirconias, the standard deviation between two or three quasi-random arrangements was 0 to 1% in the monoclinic phase's mean static permittivity, 1 to 10% in the polar one's, 2 to 7% in the tetragonal one's and 3 to 32% in e33."], "doubts": ["Some of these results are doubtful; see the notes after them."], "phases": {"polar orthorhombic (Pca2₁)": {"mean_static_permittivity": {"r²SCAN+rVV10": 21.2, "r²SCAN": 21.9, "PBEsol": 22.5, "LDA": 21.4}, "static_permittivity_normal_to_the_film": {"r²SCAN+rVV10": 22.3, "r²SCAN": 23.0, "PBEsol": 23.3, "LDA": 22.0}, "static_permittivity_11_22_33": {"r²SCAN+rVV10": [18.8, 22.5, 22.3], "r²SCAN": [19.3, 23.4, 23.0], "PBEsol": [20.0, 24.4, 23.3], "LDA": [19.0, 23.1, 22.0]}, "mean_optical_permittivity": {"r²SCAN+rVV10": 4.69, "r²SCAN": 4.66, "PBEsol": 5.08, "LDA": 5.11}, "e33_C_per_m2": {"r²SCAN+rVV10": -1.42, "r²SCAN": -1.28, "PBEsol": -1.32, "LDA": -1.47}, "e31_C_per_m2": {"r²SCAN+rVV10": -1.41, "r²SCAN": -1.67, "PBEsol": -1.36, "LDA": -1.07}, "e32_C_per_m2": {"r²SCAN+rVV10": -1.44, "r²SCAN": -1.43, "PBEsol": -1.37, "LDA": -1.35}, "e15_C_per_m2": {"r²SCAN+rVV10": -0.21, "r²SCAN": -0.28, "PBEsol": -0.2, "LDA": -0.12}, "e24_C_per_m2": {"r²SCAN+rVV10": 0.6, "r²SCAN": 0.59, "PBEsol": 0.64, "LDA": 0.68}, "d33f_pm_per_V": {"r²SCAN+rVV10": -3.7, "r²SCAN": -3.32, "PBEsol": -3.58, "LDA": -3.85}, "C11_C22_C33_GPa": {"r²SCAN+rVV10": [384, 393, 387], "r²SCAN": [361, 391, 390], "PBEsol": [367, 376, 372], "LDA": [403, 395, 386]}, "C23_C13_C12_GPa": {"r²SCAN+rVV10": [129, 117, 151], "r²SCAN": [128, 109, 141], "PBEsol": [126, 116, 147], "LDA": [135, 133, 165]}, "C44_C55_C66_GPa": {"r²SCAN+rVV10": [92, 86, 124], "r²SCAN": [90, 80, 119], "PBEsol": [85, 80, 117], "LDA": [90, 88, 126]}, "gap_eV": {"r²SCAN+rVV10": 3.8, "r²SCAN": 3.88, "PBEsol": 3.4, "LDA": 3.35, "HSE06": 4.91}, "lattice_constants_A": {"r²SCAN+rVV10": [5.251, 5.036, 5.077], "r²SCAN": [5.267, 5.049, 5.092], "PBEsol": [5.247, 5.036, 5.075], "LDA": [5.199, 4.996, 5.029]}, "what_explains_them_in_r²SCAN+rVV10": {"angles_deg": [89.7, 90.0, 90.0], "volume_per_cation_site_A3": 33.56, "density_g_per_cm3": 10.324, "by_element": {"Gd": {"coordination": 6.4, "bond_A": 2.29, "bader_charge_e": 2.2, "mean_born_charge_e": 4.02, "shift_against_O_pm_per_MV_per_cm": 0.95, "shift_against_O_pm_per_percent_of_strain": -1.9}, "Hf": {"coordination": 6.7, "bond_A": 2.129, "bader_charge_e": 2.73, "mean_born_charge_e": 5.17, "shift_against_O_pm_per_MV_per_cm": 0.72, "shift_against_O_pm_per_percent_of_strain": -1.0}, "O": {"coordination": 3.4, "bond_A": 2.134, "bader_charge_e": -1.37, "mean_born_charge_e": -2.59}}, "mean_stress_in_the_plane_GPa": 0.0, "anions'_mean_polar_shift_A": 0.274, "vacancies'_and_guest_anions'_sites": [{"what": "anion vacancy", "bonded_sites": ["Gd", "Hf", "Hf"], "nearest_dopant_A": 2.0}], "effective_polar_frequency_per_cm": 303, "ions'_part_of_the_permittivity_33": {"linear": 17.7, "between fields of ±1 MV/cm": 17.7}, "with_the_ions_clamped": {"e33_C_per_m2": 0.58, "C33_GPa": 442}, "ions'_part_of_e33_C_per_m2": {"linear": -2.0, "between strains of ±0.5%": -2.0}}}, "tetragonal (P4₂/nmc)": {"orientation": "It has its fourfold axis in the film's plane.", "mean_static_permittivity": {"r²SCAN+rVV10": 27.9, "r²SCAN": 28.3, "PBEsol": 30.6, "LDA": 30.5}, "static_permittivity_normal_to_the_film": {"r²SCAN+rVV10": 30.3, "r²SCAN": 30.6, "PBEsol": 32.9, "LDA": 32.3}, "static_permittivity's_principal_values": {"r²SCAN+rVV10": [19.9, 27.8, 36.1], "r²SCAN": [20.0, 28.6, 36.3], "PBEsol": [22.2, 29.7, 39.9], "LDA": [22.2, 29.8, 39.4]}, "mean_optical_permittivity": {"r²SCAN+rVV10": 4.67, "r²SCAN": 4.65, "PBEsol": 5.06, "LDA": 5.09}, "gap_eV": {"r²SCAN+rVV10": 4.79, "r²SCAN": 4.82, "PBEsol": 4.3, "LDA": 4.28, "HSE06": 5.97}, "lattice_constants_A": {"r²SCAN+rVV10": [5.251, 5.036, 5.092], "r²SCAN": [5.267, 5.049, 5.106], "PBEsol": [5.247, 5.036, 5.091], "LDA": [5.199, 4.996, 5.046]}, "share_of_Hf_and_Zr_with_eight_bonds_of_those_that_vacancies_allow": {"r²SCAN+rVV10": 0.15, "r²SCAN": 0.15, "PBEsol": 0.19, "LDA": 0.3}, "what_explains_them_in_r²SCAN+rVV10": {"angles_deg": [91.7, 88.5, 90.0], "volume_per_cation_site_A3": 33.64, "density_g_per_cm3": 10.3, "by_element": {"Gd": {"coordination": 7.5, "bond_A": 2.35, "bader_charge_e": 2.22, "mean_born_charge_e": 4.02, "shift_against_O_pm_per_MV_per_cm": 1.21}, "Hf": {"coordination": 6.4, "bond_A": 2.124, "bader_charge_e": 2.73, "mean_born_charge_e": 5.18, "shift_against_O_pm_per_MV_per_cm": 1.08}, "O": {"coordination": 3.3, "bond_A": 2.133, "bader_charge_e": -1.37, "mean_born_charge_e": -2.6}}, "mean_stress_in_the_plane_GPa": 0.4, "anions'_mean_tetragonal_shift_along_a_b_c_A": [0.28, 0.01, 0.04], "vacancies'_and_guest_anions'_sites": [{"what": "anion vacancy", "bonded_sites": ["Hf", "Hf", "Hf", "Hf"], "nearest_dopant_A": 4.1}], "effective_polar_frequency_per_cm": 254, "ions'_part_of_the_permittivity_33": {"linear": 25.6, "between fields of ±1 MV/cm": 25.8}}}, "monoclinic (P2₁/c)": {"orientation": "It has its long axis (when stress-free) along the film's normal and its twofold axis in the film's plane.", "mean_static_permittivity": {"r²SCAN+rVV10": 17.1, "r²SCAN": 17.5, "PBEsol": 18.0, "LDA": 17.2}, "static_permittivity_normal_to_the_film": {"r²SCAN+rVV10": 14.7, "r²SCAN": 15.1, "PBEsol": 15.4, "LDA": 14.6}, "static_permittivity's_principal_values": {"r²SCAN+rVV10": [14.3, 18.2, 18.7], "r²SCAN": [14.7, 18.7, 19.1], "PBEsol": [15.1, 19.1, 19.7], "LDA": [14.3, 18.2, 19.0]}, "mean_optical_permittivity": {"r²SCAN+rVV10": 4.54, "r²SCAN": 4.51, "PBEsol": 4.91, "LDA": 4.94}, "gap_eV": {"r²SCAN+rVV10": 4.32, "r²SCAN": 4.41, "PBEsol": 3.88, "LDA": 3.8, "HSE06": 5.47}, "lattice_constants_A": {"r²SCAN+rVV10": [5.251, 5.036, 5.284], "r²SCAN": [5.267, 5.049, 5.311], "PBEsol": [5.247, 5.036, 5.294], "LDA": [5.199, 4.996, 5.241]}, "what_explains_them_in_r²SCAN+rVV10": {"angles_deg": [98.5, 90.1, 90.0], "volume_per_cation_site_A3": 34.55, "density_g_per_cm3": 10.029, "by_element": {"Gd": {"coordination": 6.8, "bond_A": 2.287, "bader_charge_e": 2.2, "mean_born_charge_e": 3.93, "shift_against_O_pm_per_MV_per_cm": 0.42}, "Hf": {"coordination": 6.6, "bond_A": 2.121, "bader_charge_e": 2.72, "mean_born_charge_e": 5.1, "shift_against_O_pm_per_MV_per_cm": 0.42}, "O": {"coordination": 3.4, "bond_A": 2.128, "bader_charge_e": -1.36, "mean_born_charge_e": -2.56}}, "mean_stress_in_the_plane_GPa": -1.2, "vacancies'_and_guest_anions'_sites": [{"what": "anion vacancy", "bonded_sites": ["Hf", "Hf", "Hf"], "nearest_dopant_A": 3.5}], "effective_polar_frequency_per_cm": 343, "ions'_part_of_the_permittivity_33": {"linear": 10.3, "between fields of ±1 MV/cm": 10.3}}}}, "r²SCAN+rVV10_structure_of_the_polar_phase": {"cell_A": [[10.502, 0.0, 0.0], [0.0, 10.073, 0.0], [0.005, 0.053, 10.153]], "fractional_positions": {"Gd": "0.9894 0.9964 0.9968; 0.7624 0.4921 0.7451", "Hf": "0.9844 0.9908 0.5011; 0.0191 0.7549 0.7482; 0.0194 0.7578 0.2493; 0.9850 0.4901 0.9997; 0.9845 0.4904 0.4968; 0.0152 0.2588 0.7498; 0.0177 0.2615 0.2518; 0.7654 0.9864 0.7455; 0.7679 0.9950 0.2544; 0.7395 0.7685 0.0186; 0.7355 0.7602 0.4964; 0.7667 0.4910 0.2495; 0.7332 0.2578 0.0017; 0.7337 0.2554 0.4981; 0.4835 0.9918 0.9978; 0.4824 0.9935 0.4968; 0.4985 0.7641 0.7417; 0.5149 0.7587 0.2485; 0.4857 0.4895 0.0041; 0.4866 0.4873 0.5036; 0.5157 0.2542 0.7513; 0.5164 0.2587 0.2503; 0.2604 0.9923 0.7499; 0.2665 0.9918 0.2485; 0.2350 0.7556 0.9993; 0.2324 0.7576 0.4976; 0.2680 0.4873 0.7503; 0.2687 0.4913 0.2528; 0.2332 0.2622 0.0044; 0.2335 0.2574 0.5001", "O": "0.8558 0.8429 0.8706; 0.8832 0.8503 0.6243; 0.8691 0.8558 0.3772; 0.8775 0.8498 0.1341; 0.9391 0.5912 0.8220; 0.8236 0.5927 0.5515; 0.9369 0.5865 0.3108; 0.8115 0.5868 0.0575; 0.8734 0.3424 0.8792; 0.8844 0.3518 0.6212; 0.8660 0.3555 0.3748; 0.8834 0.3592 0.1277; 0.9294 0.0851 0.7959; 0.8113 0.0820 0.5616; 0.9348 0.0913 0.3208; 0.8091 0.0946 0.0798; 0.6146 0.8611 0.8746; 0.6280 0.8901 0.6248; 0.6149 0.8924 0.3756; 0.6317 0.9015 0.1274; 0.5837 0.6456 0.5951; 0.6852 0.6629 0.3168; 0.5717 0.6583 0.0706; 0.6119 0.3866 0.8789; 0.6269 0.3803 0.6194; 0.6183 0.3965 0.3737; 0.6335 0.3934 0.1266; 0.6783 0.1471 0.8272; 0.5665 0.1531 0.5724; 0.6804 0.1601 0.3220; 0.5610 0.1610 0.0706; 0.3628 0.8562 0.8721; 0.3785 0.8572 0.6196; 0.3654 0.8547 0.3717; 0.3876 0.8554 0.1212; 0.4494 0.5900 0.8249; 0.3265 0.5950 0.5761; 0.4363 0.5919 0.3264; 0.3212 0.5909 0.0741; 0.3669 0.3553 0.8759; 0.3831 0.3534 0.6263; 0.3694 0.3558 0.3779; 0.3824 0.3548 0.1279; 0.4321 0.0843 0.8172; 0.3155 0.0903 0.5705; 0.4335 0.0901 0.3198; 0.3167 0.0879 0.0674; 0.1218 0.8833 0.8669; 0.1330 0.8942 0.6211; 0.1165 0.8946 0.3745; 0.1422 0.8860 0.1287; 0.1907 0.6543 0.8193; 0.0712 0.6566 0.5697; 0.1845 0.6579 0.3222; 0.0655 0.6614 0.0673; 0.1193 0.3938 0.8763; 0.1354 0.3942 0.6267; 0.1195 0.3946 0.3762; 0.1355 0.4040 0.1275; 0.1778 0.1549 0.8279; 0.0668 0.1608 0.5678; 0.1859 0.1602 0.3211; 0.0718 0.1749 0.0791"}}, "notes_on_the_results": {"doubts": ["In every method the tetragonal cell has distorted with the cell's own period, and only 15 to 30% of the Hf and Zr that could have eight bonds keep them. That can halve its permittivity."]}, "run_times": ["one phase's search with PET-MAD, and its r²SCAN+rVV10 relaxations in our DFT code, 3 runs (95 atoms): 1,047 to 1,539 s each on 4 vCPUs (AMD EPYC).", "one phase's search with PET-MAD, and its r²SCAN+rVV10 relaxations in our DFT code, 3 runs (95 atoms): 1,189 to 1,769 s each on 8 vCPUs (AMD EPYC).", "one phase's r²SCAN+rVV10 relaxations in our DFT code as a clamped film, with starts and steps from PET-MAD, 3 runs (95 atoms): 389 to 796 s each on 8 vCPUs (Intel Xeon).", "r²SCAN+rVV10 relaxations and responses to fields and strains, for 3 phases, in our DFT code (95 atoms): 3,403 s on 16 vCPUs (AMD EPYC).", "the phases relaxed again in r²SCAN, in our DFT code, with steps from PET-MAD (95 atoms): 403 s on 8 vCPUs (Intel Xeon).", "r²SCAN relaxations and responses to fields and strains, for 3 phases, in our DFT code (95 atoms): 1,804 s on 16 vCPUs (AMD EPYC).", "the phases relaxed again in PBEsol, in our DFT code, with steps from PET-MAD (95 atoms): 179 s on 8 vCPUs (Intel Xeon).", "PBEsol relaxations and responses to fields and strains, for 3 phases, in our DFT code (95 atoms): 2,912 s on 16 vCPUs (AMD EPYC).", "the phases relaxed again in LDA, in our DFT code, with steps from PET-MAD (95 atoms): 341 s on 8 vCPUs (Intel Xeon).", "LDA relaxations and responses to fields and strains, for 3 phases, in our DFT code (95 atoms): 2,211 s on 16 vCPUs (Intel Xeon).", "HSE06 single points in our DFT code, with a search for lower electronic states (95 atoms): 1,133 s on 16 vCPUs (AMD EPYC)."]}